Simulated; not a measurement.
{"formula": "PbBrF", "space_group": "P4/nmm", "property": "the volume at which its energy is least, and the bulk modulus", "method": {"name": "AFQMC on the volume, starting from the crystal as relaxed in r²SCAN", "program": "Our DFT code; VASP 6.6.1", "in_general": "Auxiliary-field quantum Monte Carlo (AFQMC), without a constraint, in a supercell of up to 168 electrons, carried to the infinite crystal by Hartree–Fock and the random-phase approximation (RPA). It takes three volumes, without vibrations. For twelve simple crystals its volumes lay 0.9% above the measurements in Goldzak et al. (2022) on average, and r²SCAN's 1.2%. Its bulk moduli missed by 2% (at most 8%), and r²SCAN's by 3%. Our DFT code does the random walk, with harder atomic datasets than a ground state's, at their own cutoff. VASP gives Hartree–Fock and the RPA. Our own scripts choose the supercells, extrapolate in the basis and the k-mesh, and add the parts."}, "notes": ["Our DFT code calculated the energy by auxiliary-field quantum Monte Carlo (AFQMC) at 20.38, 22.53 and 24.90 Å³ per atom, in a supercell of 12 atoms at one k-point, with a basis made from PBEsol's orbitals. VASP carried it to the infinite crystal by the random-phase approximation (RPA) on Hartree–Fock orbitals. The cell's shape changes as it does under a slight pressure in r²SCAN. At each volume, r²SCAN relaxed the atoms."], "values": {"volume_by_AFQMC_in_Å³_per_atom": null, "correction_by_AFQMC_to_the_volume_in_%": null, "bulk_modulus_by_AFQMC_in_GPa": null}, "structure": {"origin_choice": 2, "cell": {"a": 4.177, "c": 7.746}, "sites": [["Pb", "2c", 0.25, 0.25, 0.1886], ["Br", "2c", 0.25, 0.25, 0.6535], ["F", "2a", 0.75, 0.25, 0]], "relaxed_in": "r²SCAN", "starting_structure": "a measured one from the Crystallography Open Database"}, "notes_on_the_results": {"notes": ["Volume by AFQMC: no value, since in so soft a crystal the energies' error would move it by over 4%. The three energies give 21.5 ± 0.9 Å³ per atom and a bulk modulus of 54 ± 41 GPa, which are too unsure to count as values.", "From the smallest volume to the largest, AFQMC's energy changes by 23 meV per atom, and r²SCAN's by −26. Of AFQMC's, Hartree–Fock gives −130, the RPA's correlation 130 and the walk 23."]}, "run_times": {"this_calculation": ["Our DFT code, PBEsol ground state (6 atoms, 18 k-points): 3 s on 4 vCPUs (AMD EPYC).", "Our DFT code, r²SCAN relaxation in a fixed cell, 5 runs (6 atoms, 294 k-points): from 7 s (1 step) to 12 s (4 steps) on 4 vCPUs (AMD EPYC), summing to 47 s.", "Our DFT code, free-projection AFQMC energy with its PBEsol orbitals, 3 runs (12 atoms, 1 k-point, 112 correlated electrons, 364 orbitals): from 39 min (statistical error of 0.5 meV per atom) to 44 min (statistical error of 0.9 meV per atom) on 32 vCPUs (AMD EPYC), summing to 2.1 h."]}}